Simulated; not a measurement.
{"material": "Ca₀.₅Pb₀.₅HfO₃/PbSnO₃ on Ca₀.₅Pb₀.₅HfO₃(001)", "family": "junctions of perovskite oxides", "design": {"substrate": "Ca0.5Pb0.5HfO3", "face": "001", "first": "Ca0.5Pb0.5HfO3", "second": "PbSnO3"}, "junction": "Ca₀.₅Pb₀.₅HfO₃/PbSnO₃ on Ca₀.₅Pb₀.₅HfO₃(001)", "structure": "perovskite", "substrate": "Ca₀.₅Pb₀.₅HfO₃", "face": "(001)", "method": {"program": "dft", "version": "0.2.0 for most permittivities and relaxations of superlattices", "settings": "PAW at 520 eV. Each layer is relaxed in r²SCAN as a strained bulk crystal. Its band edges are those of a dielectric-dependent hybrid, which is PBE0 with its share of exact exchange set once to the inverse of the layer's electronic permittivity in r²SCAN. r²SCAN adds the shifts from a finer k-mesh and from spin–orbit coupling. The potentials at the atoms of an r²SCAN superlattice line up the two layers, whose middles are held while the interfaces relax, and the barriers are the mean of its two interfaces'."}, "check_against_measurements": {"summary": "The barrier for holes was compared with five measured junctions (Schafranek et al., 2011; Treske et al., 2015; Baniecki et al., 2017; Kim et al., 2019; Hoffmann et al., 2026), which are too few for a verdict. Two of the five are photoemission values that their authors think 0.3 and 0.4 eV too small, and two more junctions were left out since laboratories disagree. Its mean error was 0.58 eV in a value, more than the measured values' mean size of 0.34 eV, and 0.43 eV in a change between two junctions, which beats predicting no change (0.73 eV) only through one of the five. Two barriers calculated as 1.1 eV were measured as 0.16 and 0.30 eV, and one calculated as −0.54 eV as 0.15 eV. HSE06, which hadn't been chosen beforehand, did better on the same five, with 0.37 eV in a value and 0.16 eV in a change. The barrier for electrons did worse than predicting no change, with a mean error of 1.2 eV on six junctions, whose values were derived from valence offsets and gaps, or from tunnelling fits that their authors call underestimates (Kim et al., 2017 and 2019; Cho et al., 2021). Alloys and the gaps are unchecked.", "properties": {"barrier for holes": {"bar": "missed, with too few cases, an error in a change of 0.43 eV, against a bar of 0.35 and 0.73 for predicting no change, and an error in a value of 0.58 eV, against a bar of 0.17", "least_change_taken_as_resolved": "0.75 eV"}}, "failed": {"barrier for electrons": "an error in a change of 0.83 eV, against a bar of 0.13 and 0.27 for predicting no change"}}, "warnings": "An alloy is one small ordered cell, the interfaces are undoped, and the atoms don't vibrate. Whether a layer could be grown, or would relax its strain, separate or take another structure, is untested. Each bulk layer keeps a centre of inversion, so a ferroelectric is calculated unpolarised. The superlattice's free planes can polarise. In five junctions with a titanate, barring their moves in the plane changed the r²SCAN line-up by up to 0.05 eV. Relaxed in the DFT code's r²SCAN, eleven alloys' lattice constants lay from 0.1% below to 0.8% above the interpolated ones, so an alloy's strains can be out by that much. Two B cations in equal amounts are in rock-salt order, whose gap may be far from a random alloy's. The layers share an AO plane at one interface and a BO₂ plane at the other, and the barriers are the mean of the two. Those planes leave no charge even where the cations' valences differ, so any electron gas is left out.", "definitions": "The barrier for electrons is the second layer's conduction edge less the first's, and that for holes is the first's valence edge less the second's. Of the four methods, the last is the result, and the only one that the check against measurements speaks of. The substrate only sets the lattice in the plane. Strain is positive under tension, against a lattice that in an alloy is interpolated linearly between calculated ones.", "barriers_from_the_first_layer_into_the_second_eV": {"r²SCAN": {"electrons": -2.014, "holes": 0.445}, "HSE06": {"electrons": -2.059, "holes": 0.57}, "dielectric-dependent hybrid": {"electrons": -2.148, "holes": 0.422}, "that hybrid with spin–orbit coupling": {"electrons": -1.819, "holes": 0.442}}, "calculated_alignment": "staggered (type II)", "layers": [{"material": "Ca₀.₅Pb₀.₅HfO₃", "is_an_ordered_model_of_an_alloy": true, "strains_along_the_cell_vectors_in_the_plane_percent": [0.0, 0.0], "principal_strains_in_the_plane_percent": [0.0, 0.0], "strain_along_the_growth_percent": 0.07, "mean_bonds_A": {"Hf–O": 2.086}, "mean_B_O_B_angles_degrees": {"in the plane": 152.7, "across the plane": 151.8}, "electronic_permittivity_r2scan": 4.85, "share_of_exact_exchange": 0.206, "orbitals_of_the_edges_r2scan": {"valence": {"O 2p": 0.745, "Pb 6s": 0.245}, "conduction": {"O 2s": 0.113, "O 2p": 0.12, "Hf 5s": 0.006, "Hf 6s": 0.02, "Hf 5d": 0.13, "Ca 4s": 0.089, "Pb 6p": 0.516}}, "gap_eV": {"r²SCAN": 3.768, "HSE06": 4.374, "dielectric-dependent hybrid": 4.755, "that hybrid with spin–orbit coupling": 4.387}, "structure_before_relaxing_A": {"symbols": ["O", "O", "O", "O", "O", "O", "O", "O", "O", "O", "O", "O", "Hf", "Hf", "Hf", "Hf", "Ca", "Pb", "Ca", "Pb"], "cell": [[5.727, 0.0, 0.0], [0.0, 5.727, 0.0], [0.0, 0.0, 8.1]], "positions": [[1.288575, 1.574925, -0.20248], [4.152075, 1.288575, 0.20248], [1.574925, 4.438425, -0.20248], [4.438425, 4.152075, 0.20248], [0.286378, 0.0, 2.025], [2.577122, 2.8635, 2.025], [1.288575, 1.574925, 4.25248], [4.152075, 1.288575, 3.84752], [1.574925, 4.438425, 4.25248], [4.438425, 4.152075, 3.84752], [-0.286378, 0.0, 6.075], [3.149878, 2.8635, 6.075], [0.0, 0.0, 0.0], [2.8635, 2.8635, 0.0], [0.0, 0.0, 4.05], [2.8635, 2.8635, 4.05], [2.8635, 0.0, 2.025], [0.0, 2.8635, 2.025], [2.8635, 0.0, 6.075], [0.0, 2.8635, 6.075]]}, "structure_after_relaxing_A": {"symbols": ["O", "O", "O", "O", "O", "O", "O", "O", "O", "O", "O", "O", "Hf", "Hf", "Hf", "Hf", "Ca", "Pb", "Ca", "Pb"], "cell": [[5.727, 0.0, 0.0], [0.0, 5.727, 0.0], [0.0, 0.0, 8.10531]], "positions": [[1.229906, 1.63272, 7.772751], [4.029849, 1.17041, 0.399396], [1.697151, 4.55659, 7.705914], [4.497094, 4.09428, 0.332559], [0.53761, 0.003711, 2.026328], [2.443192, 3.094659, 2.026328], [1.229906, 1.63272, 4.385214], [4.029849, 1.17041, 3.653259], [1.697151, 4.55659, 4.452052], [4.497094, 4.09428, 3.720096], [5.18939, -0.003711, 6.078983], [3.283808, 2.632341, 6.078983], [-0.0, -0.0, 0.0], [2.8635, 2.8635, 0.0], [-0.0, -0.0, 4.052655], [2.8635, 2.8635, 4.052655], [2.904306, -0.213137, 2.026328], [-0.057579, 2.742877, 2.026328], [2.822694, 0.213137, 6.078983], [0.057579, 2.984123, 6.078983]]}}, {"material": "PbSnO₃", "is_an_ordered_model_of_an_alloy": false, "strains_along_the_cell_vectors_in_the_plane_percent": [-0.56, -0.56], "principal_strains_in_the_plane_percent": [-0.56, -0.56], "strain_along_the_growth_percent": 0.48, "mean_bonds_A": {"Sn–O": 2.064}, "mean_B_O_B_angles_degrees": {"in the plane": 159.4, "across the plane": 160.6}, "electronic_permittivity_r2scan": 5.58, "share_of_exact_exchange": 0.179, "orbitals_of_the_edges_r2scan": {"valence": {"O 2p": 0.788, "Pb 6s": 0.2}, "conduction": {"O 2s": 0.125, "O 2p": 0.259, "Sn 5s": 0.562, "Pb 6s": 0.046, "Pb 6p": 0.008}}, "gap_eV": {"r²SCAN": 2.199, "HSE06": 2.885, "dielectric-dependent hybrid": 3.029, "that hybrid with spin–orbit coupling": 3.009}, "structure_before_relaxing_A": {"symbols": ["O", "O", "O", "O", "O", "O", "O", "O", "O", "O", "O", "O", "Sn", "Sn", "Sn", "Sn", "Pb", "Pb", "Pb", "Pb"], "cell": [[5.727, 0.0, 0.0], [0.0, 5.727, 0.0], [0.0, 0.0, 8.171273]], "positions": [[1.288575, 1.574925, -0.204293], [4.152075, 1.288575, 0.204293], [1.574925, 4.438425, -0.204293], [4.438425, 4.152075, 0.204293], [0.286334, 0.0, 2.042818], [2.577166, 2.8635, 2.042818], [1.288575, 1.574925, 4.28993], [4.152075, 1.288575, 3.881343], [1.574925, 4.438425, 4.28993], [4.438425, 4.152075, 3.881343], [-0.286334, 0.0, 6.128454], [3.149834, 2.8635, 6.128454], [0.0, 0.0, 0.0], [2.8635, 2.8635, 0.0], [0.0, 0.0, 4.085636], [2.8635, 2.8635, 4.085636], [2.8635, 0.0, 2.042818], [0.0, 2.8635, 2.042818], [2.8635, 0.0, 6.128454], [0.0, 2.8635, 6.128454]]}, "structure_after_relaxing_A": {"symbols": ["O", "O", "O", "O", "O", "O", "O", "O", "O", "O", "O", "O", "Sn", "Sn", "Sn", "Sn", "Pb", "Pb", "Pb", "Pb"], "cell": [[5.727, 0.0, 0.0], [0.0, 5.727, 0.0], [0.0, 0.0, 8.183181]], "positions": [[1.242173, 1.618043, 7.927612], [4.105673, 1.245457, 0.255569], [1.621327, 4.481543, 7.927612], [4.484827, 4.108957, 0.255569], [0.348437, 0.038098, 2.045795], [2.515063, 2.901598, 2.045795], [1.242173, 1.618043, 4.347159], [4.105673, 1.245457, 3.836022], [1.621327, 4.481543, 4.347159], [4.484827, 4.108957, 3.836022], [5.378563, -0.038098, 6.137385], [3.211937, 2.825402, 6.137385], [0.0, 0.0, -0.0], [2.8635, 2.8635, -0.0], [0.0, 0.0, 4.09159], [2.8635, 2.8635, 4.09159], [2.881835, -0.090849, 2.045795], [-0.018335, 2.772651, 2.045795], [2.845165, 0.090849, 6.137385], [0.018335, 2.954349, 6.137385]]}}], "superlattice": {"thicknesses_A": {"Ca₀.₅Pb₀.₅HfO₃": 22.3, "PbSnO₃": 26.6}, "atoms_held": [1, 3, 6, 8, 11, 14, 17, 20, 23, 26, 29, 31, 34, 36, 39, 42, 45, 48, 51, 53, 56, 59, 63, 66, 70, 73, 76, 79, 82, 85, 89, 92, 95, 98, 102, 105, 108, 111, 115, 118], "structure_before_relaxing_A": {"symbols": ["O", "O", "O", "O", "O", "O", "O", "O", "O", "O", "O", "O", "O", "O", "O", "O", "O", "O", "O", "O", "O", "O", "O", "O", "O", "O", "O", "O", "O", "O", "O", "O", "O", "Hf", "Hf", "Hf", "Hf", "Hf", "Hf", "Hf", "Hf", "Hf", "Hf", "Hf", "Ca", "Ca", "Ca", "Pb", "Pb", "Pb", "Ca", "Ca", "Pb", "Pb", "Pb", "O", "O", "O", "O", "O", "O", "O", "O", "O", "O", "O", "O", "O", "O", "O", "O", "O", "O", "O", "O", "O", "O", "O", "O", "O", "O", "O", "O", "O", "O", "O", "O", "O", "O", "O", "O", "O", "O", "O", "Sn", "Sn", "Sn", "Sn", "Sn", "Sn", "Sn", "Sn", "Sn", "Sn", "Sn", "Sn", "Sn", "Pb", "Pb", "Pb", "Pb", "Pb", "Pb", "Pb", "Pb", "Pb", "Pb", "Pb", "Pb", "Pb"], "cell": [[5.727, 0.0, 0.0], [0.0, 5.727, 0.0], [0.0, 0.0, 48.884941]], "positions": [[1.229906, 1.63272, 48.552382], [1.229906, 1.63272, 7.772751], [1.229906, 1.63272, 15.878061], [4.029849, 1.17041, 8.504706], [4.029849, 1.17041, 16.610016], [1.697151, 4.55659, 48.485544], [1.697151, 4.55659, 7.705914], [1.697151, 4.55659, 15.811224], [4.497094, 4.09428, 8.437869], [4.497094, 4.09428, 16.543179], [0.53761, 0.003711, 2.026328], [0.53761, 0.003711, 10.131638], [0.53761, 0.003711, 18.236948], [2.443192, 3.094659, 2.026328], [2.443192, 3.094659, 10.131638], [2.443192, 3.094659, 18.236948], [1.229906, 1.63272, 4.385214], [1.229906, 1.63272, 12.490524], [1.229906, 1.63272, 20.595834], [4.029849, 1.17041, 3.653259], [4.029849, 1.17041, 11.758569], [4.029849, 1.17041, 19.863879], [1.697151, 4.55659, 4.452052], [1.697151, 4.55659, 12.557362], [1.697151, 4.55659, 20.662672], [4.497094, 4.09428, 3.720096], [4.497094, 4.09428, 11.825406], [4.497094, 4.09428, 19.930716], [5.18939, 5.723289, 6.078983], [5.18939, 5.723289, 14.184293], [3.283808, 2.632341, 6.078983], [3.283808, 2.632341, 14.184293], [3.283808, 2.632341, 22.289603], [0.0, 0.0, -0.0], [0.0, 0.0, 8.10531], [0.0, 0.0, 16.21062], [2.8635, 2.8635, 8.10531], [2.8635, 2.8635, 16.21062], [0.0, 0.0, 4.052655], [0.0, 0.0, 12.157965], [0.0, 0.0, 20.263275], [2.8635, 2.8635, 4.052655], [2.8635, 2.8635, 12.157965], [2.8635, 2.8635, 20.263275], [2.904306, 5.513863, 2.026328], [2.904306, 5.513863, 10.131638], [2.904306, 5.513863, 18.236948], [5.669421, 2.742877, 2.026328], [5.669421, 2.742877, 10.131638], [5.669421, 2.742877, 18.236948], [2.822694, 0.213137, 6.078983], [2.822694, 0.213137, 14.184293], [0.057579, 2.984123, 6.078983], [0.057579, 2.984123, 14.184293], [0.057579, 2.984123, 22.289603], [1.242173, 1.618043, 24.079829], [1.242173, 1.618043, 32.26301], [1.242173, 1.618043, 40.446191], [4.105673, 1.245457, 24.590967], [4.105673, 1.245457, 32.774148], [4.105673, 1.245457, 40.957329], [4.105673, 1.245457, 0.255569], [1.621327, 4.481543, 24.079829], [1.621327, 4.481543, 32.26301], [1.621327, 4.481543, 40.446191], [4.484827, 4.108957, 24.590967], [4.484827, 4.108957, 32.774148], [4.484827, 4.108957, 40.957329], [4.484827, 4.108957, 0.255569], [0.348437, 0.038098, 26.381193], [0.348437, 0.038098, 34.564374], [0.348437, 0.038098, 42.747555], [2.515063, 2.901598, 26.381193], [2.515063, 2.901598, 34.564374], [2.515063, 2.901598, 42.747555], [1.242173, 1.618043, 28.682557], [1.242173, 1.618043, 36.865738], [1.242173, 1.618043, 45.048919], [4.105673, 1.245457, 28.17142], [4.105673, 1.245457, 36.354601], [4.105673, 1.245457, 44.537782], [1.621327, 4.481543, 28.682557], [1.621327, 4.481543, 36.865738], [1.621327, 4.481543, 45.048919], [4.484827, 4.108957, 28.17142], [4.484827, 4.108957, 36.354601], [4.484827, 4.108957, 44.537782], [5.378563, 5.688902, 22.289602], [5.378563, 5.688902, 30.472783], [5.378563, 5.688902, 38.655964], [5.378563, 5.688902, 46.839145], [3.211937, 2.825402, 30.472783], [3.211937, 2.825402, 38.655964], [3.211937, 2.825402, 46.839145], [0.0, 0.0, 24.335398], [0.0, 0.0, 32.518579], [0.0, 0.0, 40.70176], [2.8635, 2.8635, 24.335398], [2.8635, 2.8635, 32.518579], [2.8635, 2.8635, 40.70176], [2.8635, 2.8635, 0.0], [0.0, 0.0, 28.426988], [0.0, 0.0, 36.610169], [0.0, 0.0, 44.79335], [2.8635, 2.8635, 28.426988], [2.8635, 2.8635, 36.610169], [2.8635, 2.8635, 44.79335], [2.881835, 5.636151, 26.381193], [2.881835, 5.636151, 34.564374], [2.881835, 5.636151, 42.747555], [5.708665, 2.772651, 26.381193], [5.708665, 2.772651, 34.564374], [5.708665, 2.772651, 42.747555], [2.845165, 0.090849, 22.289602], [2.845165, 0.090849, 30.472783], [2.845165, 0.090849, 38.655964], [2.845165, 0.090849, 46.839145], [0.018335, 2.954349, 30.472783], [0.018335, 2.954349, 38.655964], [0.018335, 2.954349, 46.839145]]}, "structure_after_relaxing_A": {"symbols": ["O", "O", "O", "O", "O", "O", "O", "O", "O", "O", "O", "O", "O", "O", "O", "O", "O", "O", "O", "O", "O", "O", "O", "O", "O", "O", "O", "O", "O", "O", "O", "O", "O", "Hf", "Hf", "Hf", "Hf", "Hf", "Hf", "Hf", "Hf", "Hf", "Hf", "Hf", "Ca", "Ca", "Ca", "Pb", "Pb", "Pb", "Ca", "Ca", "Pb", "Pb", "Pb", "O", "O", "O", "O", "O", "O", "O", "O", "O", "O", "O", "O", "O", "O", "O", "O", "O", "O", "O", "O", "O", "O", "O", "O", "O", "O", "O", "O", "O", "O", "O", "O", "O", "O", "O", "O", "O", "O", "O", "Sn", "Sn", "Sn", "Sn", "Sn", "Sn", "Sn", "Sn", "Sn", "Sn", "Sn", "Sn", "Sn", "Pb", "Pb", "Pb", "Pb", "Pb", "Pb", "Pb", "Pb", "Pb", "Pb", "Pb", "Pb", "Pb"], "cell": [[5.727, 0.0, 0.0], [0.0, 5.727, 0.0], [0.0, 0.0, 48.884941]], "positions": [[1.22127, 1.652704, 48.617847], [1.229906, 1.63272, 7.772751], [1.222527, 1.637476, 15.874139], [4.029849, 1.17041, 8.504706], [4.018904, 1.161166, 16.601728], [1.639296, 4.503381, 48.618334], [1.697151, 4.55659, 7.705914], [1.694754, 4.556393, 15.820451], [4.497094, 4.09428, 8.437869], [4.491487, 4.097286, 16.534396], [0.502338, 0.018109, 2.030651], [0.53761, 0.003711, 10.131638], [0.52312, 0.021452, 18.22532], [2.455994, 3.073678, 2.026266], [2.443192, 3.094659, 10.131638], [2.458321, 3.07634, 18.232779], [1.213365, 1.641326, 4.376438], [1.229906, 1.63272, 12.490524], [1.163359, 1.699672, 20.510538], [4.008077, 1.150127, 3.66009], [4.029849, 1.17041, 11.758569], [4.025232, 1.173906, 19.875608], [1.696868, 4.559309, 4.430009], [1.697151, 4.55659, 12.557362], [1.67361, 4.545794, 20.515889], [4.504023, 4.081324, 3.740961], [4.497094, 4.09428, 11.825406], [4.473142, 4.11682, 19.950185], [5.187992, 5.728561, 6.082139], [5.18939, 5.723289, 14.184293], [3.277849, 2.628147, 6.075755], [3.283808, 2.632341, 14.184293], [3.195857, 2.878527, 22.323544], [3.2e-05, 0.006465, 0.021508], [0.0, 0.0, 8.10531], [-0.008624, 0.003189, 16.200681], [2.8635, 2.8635, 8.10531], [2.868594, 2.858896, 16.205737], [-0.014512, 0.002973, 4.061409], [0.0, 0.0, 12.157965], [0.005523, -0.002134, 20.233253], [2.866284, 2.857151, 4.051079], [2.8635, 2.8635, 12.157965], [2.861096, 2.832546, 20.252865], [2.882364, 5.504424, 2.01601], [2.904306, 5.513863, 10.131638], [2.894602, 5.490114, 18.230065], [5.683975, 2.762419, 2.003846], [5.669421, 2.742877, 10.131638], [5.694442, 2.752543, 18.249533], [2.818983, 0.21004, 6.072049], [2.822694, 0.213137, 14.184293], [0.05564, 2.983188, 6.074767], [0.057579, 2.984123, 14.184293], [0.057422, 2.906561, 22.360645], [1.259926, 1.606341, 24.091714], [1.242173, 1.618043, 32.26301], [1.244886, 1.61594, 40.445944], [4.140653, 1.274067, 24.65492], [4.105673, 1.245457, 32.774148], [4.108538, 1.247831, 40.95878], [4.041487, 1.213878, 0.365902], [1.603132, 4.456851, 24.074752], [1.621327, 4.481543, 32.26301], [1.620561, 4.48085, 40.442259], [4.464269, 4.133982, 24.637796], [4.484827, 4.108957, 32.774148], [4.482986, 4.112027, 40.956314], [4.431732, 4.145666, 0.313749], [0.361335, 0.020079, 26.397], [0.348437, 0.038098, 34.564374], [0.354669, 0.029089, 42.748082], [2.511427, 2.902249, 26.398802], [2.515063, 2.901598, 34.564374], [2.515291, 2.911122, 42.747385], [1.253341, 1.608746, 28.7007], [1.242173, 1.618043, 36.865738], [1.249181, 1.620198, 45.051268], [4.117686, 1.253723, 28.176671], [4.105673, 1.245457, 36.354601], [4.120711, 1.261744, 44.504613], [1.615199, 4.472248, 28.703623], [1.621327, 4.481543, 36.865738], [1.620763, 4.476713, 45.067179], [4.475354, 4.119673, 28.177944], [4.484827, 4.108957, 36.354601], [4.485226, 4.111857, 44.53151], [5.403791, 5.733424, 22.318935], [5.378896, 5.69024, 30.477812], [5.378563, 5.688902, 38.655964], [5.402361, 5.728597, 46.827259], [3.214707, 2.825158, 30.478575], [3.211937, 2.825402, 38.655964], [3.236717, 2.839225, 46.840982], [-0.003579, -0.000684, 24.356546], [0.0, 0.0, 32.518579], [0.001686, 0.000422, 40.70167], [2.877285, 2.852432, 24.361255], [2.8635, 2.8635, 32.518579], [2.862535, 2.864138, 40.702246], [2.85171, 2.854982, 0.010296], [0.005865, 0.000309, 28.436323], [0.0, 0.0, 36.610169], [-0.004454, 0.002411, 44.791805], [2.863077, 2.862891, 28.437873], [2.8635, 2.8635, 36.610169], [2.873034, 2.860269, 44.794023], [2.897944, 5.639225, 26.407064], [2.881835, 5.636151, 34.564374], [2.884961, 5.635855, 42.740678], [5.70139, 2.785333, 26.403621], [5.708665, 2.772651, 34.564374], [5.703484, 2.776625, 42.742265], [2.829118, -0.016863, 22.315984], [2.845621, 0.088639, 30.479879], [2.845165, 0.090849, 38.655964], [2.828212, 0.048763, 46.848697], [0.021574, 2.952697, 30.480293], [0.018335, 2.954349, 38.655964], [0.038765, 2.935513, 46.797481]]}}, "run_times": ["r²SCAN relaxation of a strained layer in the DFT code, 4 runs (20 atoms): 35 to 107 s each on 16 vCPUs (AMD EPYC, Intel Xeon).", "r²SCAN bands and permittivity of a strained layer in the DFT code, 2 runs (20 atoms): 97 to 143 s each on 16 vCPUs (AMD EPYC, Intel Xeon).", "r²SCAN, HSE06, dielectric-dependent hybrid and spin–orbit levels of a strained layer in the DFT code, 2 runs (20 atoms): 132 to 209 s each on 16 vCPUs (AMD EPYC, Intel Xeon).", "r²SCAN relaxation of the superlattice (120 atoms): 301 s on 16 vCPUs (Intel Xeon)."]}